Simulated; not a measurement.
{"conductor": "W (bcc)", "boundary": "Σ5 (210)[001] symmetric tilt boundary", "disorientation_deg": 36.9, "guest": "Zn", "series": ["The resistance that guests add to the Σ5 (210)[001] symmetric tilt boundary of W (bcc)", "The resistance that Zn adds to conductors' grain boundaries"], "method": "Landauer transmission at zero bias between two semi-infinite perfect crystals, from plane-wave PAW DFT in our DFT code, in r²SCAN, PBEsol, LAK (the meta-GGA of Lebeda, Aschebrock and Kümmel) and PBEsol+SOC (with spin–orbit coupling), all on one structure. The junction's potential comes from a slab of 277 atoms, with about 15 Å or more of each crystal, k-points that span 38 Å or more, a Gaussian smearing of 0.1 eV and no search for lower electronic states. Each crystal's potential comes from a bulk run of its own. The plane waves fade out smoothly around 360 eV in r²SCAN, 330 eV in PBEsol, 570 eV in LAK and 330 eV in PBEsol+SOC. The conductance per area, G, is averaged over the electrons' energies at 300 K, with the atoms at rest, and is summed over 475 inequivalent k-points in r²SCAN, which the program refined. With G₁ and G₂ the perfect crystals' ballistic conductances, the specific resistance is 1/G − (1/G₁ + 1/G₂)/2, a formula that takes the arriving electrons' directions to be randomised. 1 fΩ m² is 10⁻¹⁵ Ω m². Those sizes and methods are of the cell with 1.11 guests per nm². The clean boundary has the same cutoffs, in its own repeat.", "structure_found_by": "The clean boundary is flat, ordered and at 0 K. 7,752 trials on interatomic potentials, ranked by the learned potential PET-MAD, proposed its forms. r²SCAN relaxed the best in a periodic bicrystal, whose boundaries are about 13 Å apart, and this is the lowest that ended soundly, or the simplest that ties with it. It was then set between two perfect crystals at r²SCAN's lattice, which were held at the offset of that bicrystal's grains, and r²SCAN relaxed the 20 Å between them again, in a slab with about 7 Å or more of each. At 1.11 guests per nm², a learned potential proposed the guest's sites, r²SCAN relaxed 7 of them, and the lowest sound one was taken. Every cell was relaxed as a bicrystal with guests at one of its two boundaries, whose grains could part and slide, and then between perfect crystals as the clean one was. The guests are an ordered array, and not a random one. The dilute guest had no moment over 0.1 μB, so no cell has spin.", "tests": "On 15 ordered grain boundaries in 11 conductors, 25 Å of each crystal in the slab changed the resistance by at most 0.5%. Relaxing a region about 10 Å thicker around each of those boundaries changed its resistance by at most 2%. As a second code, SIESTA with TBtrans repeated 200 of our smaller ordered boundaries in PBEsol, on the same structures and by the same formula. Of those, 95 had a guest, and 183 were drawn at random. It gave no result on 2 more. Our DFT code's whole resistance differed from SIESTA's by a median 1.3%, and by at most 20%. In seven null tests, in which the guest was the host's own atom in a shaken supercell, the resistance came within 1.5% of the clean boundary's, and our margin for a real change is twice that. Without the refined run, what the guests add in the main method moved by a median 0.2% of the clean boundary's resistance, and by at most 3%, in 51 cells of 19 cases. A null test at copper's coherent twin was then 3.6% off, so without that run the margin is 7% at a boundary that reflects under a tenth.", "lab_check": "We found no usable measurement of what a known amount of an impurity adds to a boundary's resistance. On elemental metals' clean boundaries this method missed its lab check, as in earlier studies, since real polycrystals resisted up to several times as much.", "the_dilute_site": {"about": "In r²SCAN, PBEsol and RPBE, on r²SCAN's structures, scaled to each method's lattice, at a fixed length and at 0 K. A negative energy favours the boundary over the guest's lowest site in the bulk. In 20 tests, twice the area moved such an energy by about 0.04 eV on average (3 to 6% of the mean size), and by 0.2 eV at most. The lab check above isn't of these energies.", "sort": "in place of W", "distance_from_the_boundary's_plane_A": 0.54, "segregation_energy_eV": {"r²SCAN": -1.27, "PBEsol": -1.13, "RPBE": -1.08}}, "by_coverage": [{"guests_per_nm2": 1.11, "guests'_spacing_along_their_rows_and_between_those_A": [7.1, 12.7], "doubts": ["Some of these results are doubtful; see the notes after them."], "results": {"r²SCAN": {"specific_resistance_fOhm_m2": 1.51, "conductance_per_fOhm_m2": 0.3732, "perfect_crystal's_ballistic_conductance_per_fOhm_m2": 0.852, "percent_of_channels_reflected": 56.2, "program's_estimate_of_the_k_sum's_error_in_the_conductance_percent": 0.8}, "PBEsol": {"specific_resistance_fOhm_m2": 1.39, "conductance_per_fOhm_m2": 0.4066, "perfect_crystal's_ballistic_conductance_per_fOhm_m2": 0.934, "percent_of_channels_reflected": 56.5, "program's_estimate_of_the_k_sum's_error_in_the_conductance_percent": 0.8}, "LAK": {"specific_resistance_fOhm_m2": 1.7, "conductance_per_fOhm_m2": 0.3285, "perfect_crystal's_ballistic_conductance_per_fOhm_m2": 0.746, "percent_of_channels_reflected": 56.0, "program's_estimate_of_the_k_sum's_error_in_the_conductance_percent": 0.8}, "PBEsol+SOC": {"specific_resistance_fOhm_m2": 1.63, "conductance_per_fOhm_m2": 0.3454, "perfect_crystal's_ballistic_conductance_per_fOhm_m2": 0.792, "percent_of_channels_reflected": 56.4, "program's_estimate_of_the_k_sum's_error_in_the_conductance_percent": 1.0}}, "clean_boundary's_specific_resistance_fOhm_m2": {"r²SCAN": 1.41, "PBEsol": 1.33, "LAK": 1.59, "PBEsol+SOC": 1.59}, "added_resistance_fOhm_m2": {"r²SCAN": 0.09, "PBEsol": 0.06, "LAK": 0.11, "PBEsol+SOC": 0.04}, "added_as_percent_of_the_clean": {"r²SCAN": 6, "PBEsol": 4, "LAK": 7, "PBEsol+SOC": 3}, "agreement": "The change is within our margin of 3% in some of the methods.", "in_r²SCAN": {"guest's_neighbours_within_1.25_times_its_shortest_bonds_A": {"W": [2.51, 2.51, 2.57, 2.57, 2.58, 2.72, 2.73, 2.85, 2.86, 2.99]}, "widening_over_the_clean_boundary_A": -0.02, "grains'_slide_from_the_start_A": 0.15, "largest_change_in_a_distance_under_3.5_A_from_the_start_A": 0.14, "guest's_Bader_charge_e": -0.37}, "notes_on_the_results": {"doubts": ["In r²SCAN and PBEsol and LAK and PBEsol+SOC this cell or the clean one lacks the second, refined self-consistent run, so their difference is less sure.", "In the transmission's longer slab r²SCAN leaves a force of 0.14 eV/Å on a relaxed atom."]}}], "the_boundary": {"about": "In r²SCAN, for the clean boundary in the periodic bicrystal. A bond joins atoms within 3.83 Å. An atom is disturbed if its neighbours lie, as a root mean square, over a tenth of the shortest bond from their places in either grain.", "lattice_constants_A": [3.169, 3.169, 3.169], "energy_J_m2": 2.856, "excess_volume_A3_per_A2": 0.3, "repeat's_area_A2": 89.8, "the_boundary's_plane_is": "no mirror or glide plane", "disturbed_atoms_per_nm2": 36.7, "net_bonds_missing_per_nm2": 4.5, "shortest_distances_A": {"bicrystal": {"W–W": 2.52}, "bulk": {"W–W": 2.74}}}, "structure_at_1.11_guests_per_nm2": {"guest's_place_among_the_atoms_between_counted_from_0": 52, "repeat_in_the_plane_A": [[12.676, 0.0, 0.0], [0.0, 7.0861, 0.0]], "lower_crystal": {"fills_the_heights_below_A": 3.428, "vectors_A": [[3.169, 0.0, 0.0], [0.0, 7.0861, 0.0], [-1.5845, 2.1258, 0.7086]], "atoms_A": [["W", 8.732, 0.001, 6.617]]}, "atoms_between_A": [["W", 2.392, 5.672, 3.781], ["W", 5.561, 5.673, 3.777], ["W", 8.733, 5.672, 3.777], ["W", 11.901, 5.672, 3.782], ["W", 0.808, 0.712, 4.494], ["W", 3.975, 0.712, 4.491], ["W", 7.147, 0.711, 4.489], ["W", 10.319, 0.712, 4.492], ["W", 11.902, 2.831, 5.206], ["W", 2.391, 2.832, 5.205], ["W", 5.561, 2.83, 5.195], ["W", 8.733, 2.83, 5.197], ["W", 10.319, 4.965, 5.904], ["W", 0.808, 4.966, 5.905], ["W", 3.974, 4.965, 5.903], ["W", 7.147, 4.963, 5.901], ["W", 5.56, 0.006, 6.615], ["W", 8.735, 0.005, 6.617], ["W", 2.386, 0.006, 6.631], ["W", 11.906, 0.005, 6.634], ["W", 7.147, 2.116, 7.332], ["W", 3.974, 2.122, 7.335], ["W", 10.319, 2.121, 7.337], ["W", 0.808, 2.124, 7.338], ["W", 5.56, 4.244, 7.992], ["W", 8.734, 4.244, 7.995], ["W", 2.392, 4.254, 8.019], ["W", 11.901, 4.253, 8.022], ["W", 7.147, 6.392, 8.726], ["W", 3.964, 6.402, 8.73], ["W", 10.329, 6.4, 8.736], ["W", 0.808, 6.395, 8.763], ["W", 5.566, 1.399, 9.475], ["W", 8.726, 1.397, 9.478], ["W", 2.388, 1.409, 9.502], ["W", 11.905, 1.406, 9.508], ["W", 7.145, 3.545, 10.101], ["W", 3.987, 3.549, 10.098], ["W", 10.306, 3.547, 10.1], ["W", 0.809, 3.566, 10.1], ["W", 5.539, 5.696, 10.744], ["W", 8.75, 5.695, 10.755], ["W", 2.45, 5.689, 10.878], ["W", 11.854, 5.684, 10.895], ["W", 7.144, 0.689, 11.755], ["W", 3.938, 0.724, 11.757], ["W", 10.351, 0.714, 11.764], ["W", 0.803, 0.685, 11.787], ["W", 5.56, 2.912, 12.163], ["W", 8.726, 2.92, 12.163], ["W", 2.392, 3.026, 12.17], ["W", 11.895, 3.029, 12.173], ["Zn", 7.127, 5.08, 12.668], ["W", 4.73, 5.558, 13.256], ["W", 9.505, 5.57, 13.284], ["W", 2.123, 5.497, 13.446], ["W", 12.107, 5.496, 13.471], ["W", 7.14, 3.061, 14.263], ["W", 3.928, 3.118, 14.262], ["W", 10.347, 3.119, 14.262], ["W", 0.799, 3.07, 14.273], ["W", 5.545, 0.883, 14.726], ["W", 8.725, 0.886, 14.731], ["W", 2.39, 0.897, 14.747], ["W", 11.882, 0.902, 14.753], ["W", 7.135, 5.896, 15.41], ["W", 3.928, 5.903, 15.667], ["W", 10.34, 5.906, 15.681], ["W", 0.799, 5.916, 15.728], ["W", 5.541, 3.789, 16.288], ["W", 8.732, 3.791, 16.291], ["W", 2.364, 3.767, 16.335], ["W", 11.908, 3.769, 16.338], ["W", 7.135, 1.624, 16.938], ["W", 3.973, 1.631, 16.969], ["W", 10.299, 1.633, 16.972], ["W", 0.798, 1.631, 16.996], ["W", 5.572, 6.613, 17.666], ["W", 8.698, 6.614, 17.669], ["W", 2.386, 6.613, 17.728], ["W", 11.887, 6.614, 17.731], ["W", 7.135, 4.484, 18.382], ["W", 3.972, 4.473, 18.429], ["W", 10.299, 4.473, 18.433], ["W", 0.798, 4.467, 18.466], ["W", 5.556, 2.35, 19.088], ["W", 8.715, 2.35, 19.089], ["W", 2.386, 2.344, 19.115], ["W", 11.885, 2.344, 19.116], ["W", 7.135, 0.229, 19.802], ["W", 3.979, 0.23, 19.822], ["W", 10.292, 0.231, 19.824], ["W", 0.798, 0.23, 19.843], ["W", 11.884, 5.188, 20.543], ["W", 8.714, 5.189, 20.525], ["W", 5.557, 5.188, 20.524], ["W", 2.388, 5.187, 20.542], ["W", 0.798, 3.057, 21.254], ["W", 10.299, 3.058, 21.244], ["W", 7.135, 3.061, 21.23], ["W", 3.972, 3.058, 21.243], ["W", 2.386, 0.937, 21.952], ["W", 11.886, 0.937, 21.953], ["W", 8.715, 0.939, 21.942], ["W", 5.555, 0.938, 21.942], ["W", 3.972, 5.898, 22.663], ["W", 0.798, 5.899, 22.669], ["W", 10.299, 5.898, 22.663], ["W", 7.135, 5.899, 22.659]], "upper_crystal": {"fills_the_heights_above_A": 23.013, "vectors_A": [[-3.169, 0.0, 0.0], [0.0, -7.0861, 0.0], [1.5845, -2.1258, 0.7086]], "atoms_A": [["W", 10.305, 0.228, 19.824]]}}, "run_times": ["r²SCAN relaxation between two leads, in our DFT code (189 atoms): 26 s on one H200.", "r²SCAN relaxation of a bicrystal and its third vector, in our DFT code (146 atoms): 20 s on one H100.", "r²SCAN relaxation of a bicrystal and its third vector, in our DFT code (146 atoms): 124 s on 32 vCPUs (Intel Xeon).", "r²SCAN relaxation between two leads, in our DFT code (189 atoms): 22 s on one H100.", "r²SCAN transmission in our DFT code (277 atoms): 631 s on one H100.", "PBEsol transmission in our DFT code (277 atoms): 540 s on one H100.", "LAK transmission in our DFT code, 2 runs (277 atoms): 739 to 870 s each on one H100.", "PBEsol+SOC transmission in our DFT code, 2 runs (277 atoms): 3,503 to 4,703 s each on one H100.", "r²SCAN transmission in our DFT code (277 atoms): 28,591 s on 32 vCPUs (Intel Xeon).", "PBEsol transmission in our DFT code (277 atoms): 10,250 s on 32 vCPUs (AMD EPYC)."]}